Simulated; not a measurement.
{"material": "amorphous Ba₀.₇B₀.₃O₁.₁₅ on 4H-SiC", "family": "amorphous insulators on GaN and silicon carbide", "design": {"channel": "4H-SiC", "host": "Ba", "guest": "B", "share": 0.3, "nitrogen": 0}, "what": "one periodic stack of amorphous Ba₀.₇B₀.₃O₁.₁₅ and 4H-SiC(0001), with two interfaces", "formula": "Ba28B12C120H24O58Si120", "method": "Quenched from the melt with the learned potential PET-MAD, and partly relaxed in r²SCAN with the channel's inner planes held. The barriers use this stack's line-up, HSE06 edges for the channel, and dielectric-dependent PBE0 edges for the vibrating glass. The channel is two mirrored halves, whose backs are capped with hydrogen and face each other across a gap.", "check_against_measurements": {"summary": "Barriers for holes were compared with 18 photoemission values from three groups, mostly of simple oxides on GaN. A change of insulator within one group's values was 0.63 eV off, against 1.03 eV for predicting no change, but among the metal oxides alone it was hardly better than predicting no change. Barriers for electrons failed the same check (1.6 eV off, no better than no change), and oxynitrides, the interface's own dipole and the other properties are unchecked.", "properties": {"barrier for holes": {"bar": "missed, with an error in a change of 0.63 eV, where 0.5 was allowed and predicting no change gives 1.03", "least_change_taken_as_resolved": "0.65 eV"}}, "failed": {"barrier for electrons": "an error in a change of 1.63 eV, against a bar of 0.50 and 1.60 for predicting no change"}}, "known_limit": "Against 12 measured cases on GaN and SiC, ten of this method's conduction edges were within about 0.8 eV, as often high as low. MgO's was about 3 eV too low, and that of an oxide of Al and Ti 1.5 eV too high. So a change in the barrier for electrons between insulators was no better than predicting none.", "caveats": ["By our own rule, a cell is partly crystallised if its cations' strongest Bragg peak is over half a perfect crystal's. Glassy ones have 0.15 to 0.4 of it, and some lie between.", "The hybrid's gaps of these glasses can miss those of real films by about 2 eV either way. Silica's is 9.9 eV against a measured 8.9 (Afanas'ev and Stesmans, 2000), and MgO's barriers on GaN are 2.3 eV for holes and 0.1 for electrons, against a measured 1.2 and 2.8 (Supardan and colleagues, 2019)."], "quench_ps": 13.8, "partly_crystallised": false, "strongest_bragg_peak_of_the_cations": 0.235, "barriers_ev": {"electrons": 0.451, "holes": 1.48}, "r2scan_gap_at_one_k_point_ev": 1.661, "largest_force_left_ev_angstrom": 0.178, "structure_from_learned_potential": {"lattice_angstrom": [[9.228, 5.328, 0.0], [-9.228, 5.328, 0.0], [0.0, 0.0, 48.592]], "sites_fractional": [["Si", 0.9993, 0.5062, 0.565], ["Si", 0.1654, 0.836, 0.5669], ["Si", 0.9965, 0.9983, 0.5654], ["Si", 0.1662, 0.3323, 0.5546], ["Si", 0.3263, 0.6616, 0.5658], ["Si", 0.3349, 0.1717, 0.5658], ["Si", 0.5011, 0.5038, 0.5653], ["Si", 0.6631, 0.8329, 0.5534], ["Si", 0.5007, 0.0006, 0.5659], ["Si", 0.6671, 0.3349, 0.5663], ["Si", 0.8345, 0.6686, 0.5648], ["Si", 0.8293, 0.1653, 0.566], ["C", 0.1664, 0.6698, 0.5516], ["C", 0.3339, 0.0025, 0.5528], ["C", 0.1641, 0.1636, 0.5508], ["C", 0.3335, 0.5006, 0.5507], ["C", 0.4938, 0.83, 0.5512], ["C", 0.5009, 0.3369, 0.5519], ["C", 0.6666, 0.6668, 0.5501], ["C", 0.8318, 0.0014, 0.5508], ["C", 0.6663, 0.1671, 0.5519], ["C", 0.8319, 0.5009, 0.5514], ["C", 0.0001, 0.8354, 0.5516], ["C", 0.998, 0.3337, 0.5518], ["Si", 0.1662, 0.6679, 0.513], ["Si", 0.3337, 0.0008, 0.5134], ["Si", 0.1668, 0.1647, 0.5116], ["Si", 0.3341, 0.5008, 0.5115], ["Si", 0.4972, 0.833, 0.5116], ["Si", 0.5006, 0.3335, 0.5131], ["Si", 0.6672, 0.6652, 0.5112], ["Si", 0.8341, 0.0012, 0.5115], ["Si", 0.6661, 0.1671, 0.5131], ["Si", 0.8333, 0.5005, 0.5128], ["Si", 0.0006, 0.8333, 0.5129], ["Si", 0.9983, 0.3338, 0.5118], ["C", 0.1667, 0.5, 0.4993], ["C", 0.3333, 0.8333, 0.4993], ["C", 0.1667, 1.0, 0.4993], ["C", 0.3333, 0.3333, 0.4993], ["C", 0.5, 0.6667, 0.4993], ["C", 0.5, 0.1667, 0.4993], ["C", 0.6667, 0.5, 0.4993], ["C", 0.8333, 0.8333, 0.4993], ["C", 0.6667, 1.0, 0.4993], ["C", 0.8333, 0.3333, 0.4993], ["C", 0.0, 0.6667, 0.4993], ["C", 0.0, 0.1667, 0.4993], ["Si", 0.1667, 0.5, 0.4603], ["Si", 0.3333, 0.8333, 0.4603], ["Si", 0.1667, 1.0, 0.4603], ["Si", 0.3333, 0.3333, 0.4603], ["Si", 0.5, 0.6667, 0.4603], ["Si", 0.5, 0.1667, 0.4603], ["Si", 0.6667, 0.5, 0.4603], ["Si", 0.8333, 0.8333, 0.4603], ["Si", 0.6667, 1.0, 0.4603], ["Si", 0.8333, 0.3333, 0.4603], ["Si", 0.0, 0.6667, 0.4603], ["Si", 0.0, 0.1667, 0.4603], ["C", 0.1667, 0.6667, 0.4474], ["C", 0.3333, 0.0, 0.4474], ["C", 0.1667, 0.1667, 0.4474], ["C", 0.3333, 0.5, 0.4474], ["C", 0.5, 0.8333, 0.4474], ["C", 0.5, 0.3333, 0.4474], ["C", 0.6667, 0.6667, 0.4474], ["C", 0.8333, 0.0, 0.4474], ["C", 0.6667, 0.1667, 0.4474], ["C", 0.8333, 0.5, 0.4474], ["C", 0.0, 0.8333, 0.4474], ["C", 0.0, 0.3333, 0.4474], ["Si", 0.1667, 0.6667, 0.4085], ["Si", 0.3333, 0.0, 0.4085], ["Si", 0.1667, 0.1667, 0.4085], ["Si", 0.3333, 0.5, 0.4085], ["Si", 0.5, 0.8333, 0.4085], ["Si", 0.5, 0.3333, 0.4085], ["Si", 0.6667, 0.6667, 0.4085], ["Si", 0.8333, 0.0, 0.4085], ["Si", 0.6667, 0.1667, 0.4085], ["Si", 0.8333, 0.5, 0.4085], ["Si", 0.0, 0.8333, 0.4085], ["Si", 0.0, 0.3333, 0.4085], ["C", 1.0, 0.5, 0.3957], ["C", 0.1667, 0.8333, 0.3957], ["C", 0.0, 0.0, 0.3957], ["C", 0.1667, 0.3333, 0.3957], ["C", 0.3333, 0.6667, 0.3957], ["C", 0.3333, 0.1667, 0.3957], ["C", 0.5, 0.5, 0.3957], ["C", 0.6667, 0.8333, 0.3957], ["C", 0.5, 1.0, 0.3957], ["C", 0.6667, 0.3333, 0.3957], ["C", 0.8333, 0.6667, 0.3957], ["C", 0.8333, 0.1667, 0.3957], ["Si", 1.0, 0.5, 0.3567], ["Si", 0.1667, 0.8333, 0.3567], ["Si", 0.0, 0.0, 0.3567], ["Si", 0.1667, 0.3333, 0.3567], ["Si", 0.3333, 0.6667, 0.3567], ["Si", 0.3333, 0.1667, 0.3567], ["Si", 0.5, 0.5, 0.3567], ["Si", 0.6667, 0.8333, 0.3567], ["Si", 0.5, 1.0, 0.3567], ["Si", 0.6667, 0.3333, 0.3567], ["Si", 0.8333, 0.6667, 0.3567], ["Si", 0.8333, 0.1667, 0.3567], ["C", 0.1667, 0.6667, 0.3437], ["C", 0.3333, 0.0, 0.3437], ["C", 0.1667, 0.1667, 0.3437], ["C", 0.3333, 0.5, 0.3437], ["C", 0.5, 0.8333, 0.3437], ["C", 0.5, 0.3333, 0.3437], ["C", 0.6667, 0.6667, 0.3437], ["C", 0.8333, 0.0, 0.3437], ["C", 0.6667, 0.1667, 0.3437], ["C", 0.8333, 0.5, 0.3437], ["C", 0.0, 0.8333, 0.3437], ["C", 0.0, 0.3333, 0.3437], ["H", 0.1667, 0.6667, 0.3217], ["H", 0.3333, 0.0, 0.3217], ["H", 0.1667, 0.1667, 0.3217], ["H", 0.3333, 0.5, 0.3217], ["H", 0.5, 0.8333, 0.3217], ["H", 0.5, 0.3333, 0.3217], ["H", 0.6667, 0.6667, 0.3217], ["H", 0.8333, 0.0, 0.3217], ["H", 0.6667, 0.1667, 0.3217], ["H", 0.8333, 0.5, 0.3217], ["H", 0.0, 0.8333, 0.3217], ["H", 0.0, 0.3333, 0.3217], ["Si", 0.0035, 0.5036, 0.9984], ["Si", 0.1653, 0.8322, 0.0106], ["Si", 0.0006, 0.0035, 0.9969], ["Si", 0.1732, 0.3381, 0.9977], ["Si", 0.3354, 0.6875, 0.9989], ["Si", 0.3291, 0.1586, 0.9986], ["Si", 0.5025, 0.5125, 0.9973], ["Si", 0.6703, 0.842, 0.9984], ["Si", 0.5035, 0.0014, 0.0093], ["Si", 0.6634, 0.3356, 0.9978], ["Si", 0.8331, 0.6648, 0.9972], ["Si", 0.8374, 0.1721, 0.9979], ["C", 0.1657, 0.6668, 0.0149], ["C", 0.3351, 0.9998, 0.0151], ["C", 0.1676, 0.167, 0.0117], ["C", 0.3353, 0.5124, 0.0109], ["C", 0.5047, 0.8366, 0.0147], ["C", 0.4955, 0.3349, 0.0108], ["C", 0.6715, 0.6734, 0.0117], ["C", 0.8367, 0.0054, 0.0119], ["C", 0.6683, 0.1711, 0.0126], ["C", 0.8331, 0.4999, 0.0117], ["C", 0.9995, 0.8355, 0.0121], ["C", 0.0035, 0.3367, 0.0117], ["Si", 0.166, 0.6645, 0.0532], ["Si", 0.3339, 0.0011, 0.0541], ["Si", 0.1666, 0.1677, 0.0508], ["Si", 0.3337, 0.5021, 0.0505], ["Si", 0.5012, 0.8323, 0.0531], ["Si", 0.499, 0.3349, 0.0505], ["Si", 0.6675, 0.6673, 0.0507], ["Si", 0.8349, 0.0016, 0.0508], ["Si", 0.6684, 0.1685, 0.0524], ["Si", 0.8324, 0.4997, 0.0508], ["Si", 0.9979, 0.8334, 0.0522], ["Si", 0.0007, 0.3334, 0.0508], ["C", 0.1667, 0.5, 0.0647], ["C", 0.3333, 0.8333, 0.0647], ["C", 0.1667, 1.0, 0.0647], ["C", 0.3333, 0.3333, 0.0647], ["C", 0.5, 0.6667, 0.0647], ["C", 0.5, 0.1667, 0.0647], ["C", 0.6667, 0.5, 0.0647], ["C", 0.8333, 0.8333, 0.0647], ["C", 0.6667, 1.0, 0.0647], ["C", 0.8333, 0.3333, 0.0647], ["C", 0.0, 0.6667, 0.0647], ["C", 0.0, 0.1667, 0.0647], ["Si", 0.1667, 0.5, 0.1036], ["Si", 0.3333, 0.8333, 0.1036], ["Si", 0.1667, 1.0, 0.1036], ["Si", 0.3333, 0.3333, 0.1036], ["Si", 0.5, 0.6667, 0.1036], ["Si", 0.5, 0.1667, 0.1036], ["Si", 0.6667, 0.5, 0.1036], ["Si", 0.8333, 0.8333, 0.1036], ["Si", 0.6667, 1.0, 0.1036], ["Si", 0.8333, 0.3333, 0.1036], ["Si", 0.0, 0.6667, 0.1036], ["Si", 0.0, 0.1667, 0.1036], ["C", 0.1667, 0.6667, 0.1166], ["C", 0.3333, 0.0, 0.1166], ["C", 0.1667, 0.1667, 0.1166], ["C", 0.3333, 0.5, 0.1166], ["C", 0.5, 0.8333, 0.1166], ["C", 0.5, 0.3333, 0.1166], ["C", 0.6667, 0.6667, 0.1166], ["C", 0.8333, 0.0, 0.1166], ["C", 0.6667, 0.1667, 0.1166], ["C", 0.8333, 0.5, 0.1166], ["C", 0.0, 0.8333, 0.1166], ["C", 0.0, 0.3333, 0.1166], ["Si", 0.1667, 0.6667, 0.1555], ["Si", 0.3333, 0.0, 0.1555], ["Si", 0.1667, 0.1667, 0.1555], ["Si", 0.3333, 0.5, 0.1555], ["Si", 0.5, 0.8333, 0.1555], ["Si", 0.5, 0.3333, 0.1555], ["Si", 0.6667, 0.6667, 0.1555], ["Si", 0.8333, 0.0, 0.1555], ["Si", 0.6667, 0.1667, 0.1555], ["Si", 0.8333, 0.5, 0.1555], ["Si", 0.0, 0.8333, 0.1555], ["Si", 0.0, 0.3333, 0.1555], ["C", 1.0, 0.5, 0.1683], ["C", 0.1667, 0.8333, 0.1683], ["C", 0.0, 0.0, 0.1683], ["C", 0.1667, 0.3333, 0.1683], ["C", 0.3333, 0.6667, 0.1683], ["C", 0.3333, 0.1667, 0.1683], ["C", 0.5, 0.5, 0.1683], ["C", 0.6667, 0.8333, 0.1683], ["C", 0.5, 1.0, 0.1683], ["C", 0.6667, 0.3333, 0.1683], ["C", 0.8333, 0.6667, 0.1683], ["C", 0.8333, 0.1667, 0.1683], ["Si", 1.0, 0.5, 0.2073], ["Si", 0.1667, 0.8333, 0.2073], ["Si", 0.0, 0.0, 0.2073], ["Si", 0.1667, 0.3333, 0.2073], ["Si", 0.3333, 0.6667, 0.2073], ["Si", 0.3333, 0.1667, 0.2073], ["Si", 0.5, 0.5, 0.2073], ["Si", 0.6667, 0.8333, 0.2073], ["Si", 0.5, 1.0, 0.2073], ["Si", 0.6667, 0.3333, 0.2073], ["Si", 0.8333, 0.6667, 0.2073], ["Si", 0.8333, 0.1667, 0.2073], ["C", 0.1667, 0.6667, 0.2202], ["C", 0.3333, 0.0, 0.2202], ["C", 0.1667, 0.1667, 0.2202], ["C", 0.3333, 0.5, 0.2202], ["C", 0.5, 0.8333, 0.2202], ["C", 0.5, 0.3333, 0.2202], ["C", 0.6667, 0.6667, 0.2202], ["C", 0.8333, 0.0, 0.2202], ["C", 0.6667, 0.1667, 0.2202], ["C", 0.8333, 0.5, 0.2202], ["C", 0.0, 0.8333, 0.2202], ["C", 0.0, 0.3333, 0.2202], ["H", 0.1667, 0.6667, 0.2423], ["H", 0.3333, 0.0, 0.2423], ["H", 0.1667, 0.1667, 0.2423], ["H", 0.3333, 0.5, 0.2423], ["H", 0.5, 0.8333, 0.2423], ["H", 0.5, 0.3333, 0.2423], ["H", 0.6667, 0.6667, 0.2423], ["H", 0.8333, 0.0, 0.2423], ["H", 0.6667, 0.1667, 0.2423], ["H", 0.8333, 0.5, 0.2423], ["H", 0.0, 0.8333, 0.2423], ["H", 0.0, 0.3333, 0.2423], ["O", 0.8097, 0.3252, 0.7071], ["O", 0.6872, 0.8934, 0.7551], ["Ba", 0.0096, 0.2317, 0.7009], ["O", 0.8269, 0.1788, 0.965], ["Ba", 0.517, 0.3218, 0.7073], ["O", 0.2381, 0.337, 0.6619], ["Ba", 0.4425, 0.3132, 0.9357], ["O", 0.5496, 0.5639, 0.733], ["O", 0.7181, 0.2612, 0.8317], ["O", 0.1568, 0.2046, 0.7716], ["O", 0.9104, 0.9469, 0.8167], ["O", 0.8872, 0.8179, 0.6551], ["Ba", 0.5014, 0.3671, 0.6337], ["O", 0.1488, 0.6946, 0.6813], ["O", 0.8474, 0.6702, 0.964], ["Ba", 0.6364, 0.8179, 0.8332], ["O", 0.2827, 0.5807, 0.6693], ["B", 0.8186, 0.3598, 0.68], ["O", 0.8223, 0.674, 0.5975], ["B", 0.8078, 0.0488, 0.8798], ["O", 0.529, 0.0139, 0.8406], ["Ba", 0.3232, 0.8132, 0.6345], ["Ba", 0.5806, 0.3631, 0.8633], ["O", 0.3213, 0.6456, 0.5984], ["O", 0.0507, 0.7492, 0.8974], ["O", 0.9174, 0.3501, 0.6621], ["O", 0.4762, 0.5311, 0.6736], ["O", 0.3165, 0.1184, 0.7553], ["O", 0.4901, 0.7241, 0.7836], ["B", 0.6496, 0.0095, 0.7595], ["O", 0.5082, 0.9825, 0.5985], ["O", 0.5168, 0.9811, 0.7518], ["O", 0.1861, 0.3346, 0.9648], ["Ba", 0.5833, 0.0575, 0.9389], ["Ba", 0.2885, 0.5594, 0.9332], ["B", 0.3328, 0.4766, 0.6692], ["O", 0.2732, 0.8702, 0.8348], ["O", 0.7582, 0.9322, 0.6722], ["O", 0.1015, 0.4999, 0.7864], ["Ba", 0.9386, 0.5089, 0.7478], ["Ba", 0.2004, 0.9326, 0.7096], ["O", 0.9343, 0.0484, 0.8791], ["Ba", 0.1167, 0.8248, 0.9454], ["Ba", 0.5497, 0.7609, 0.7033], ["O", 0.3367, 0.7527, 0.9685], ["B", 0.8753, 0.9067, 0.6743], ["O", 0.4682, 0.5059, 0.9016], ["O", 0.8388, 0.1621, 0.5988], ["O", 0.0789, 0.7756, 0.7523], ["O", 0.6159, 0.6283, 0.8639], ["Ba", 0.9627, 0.9191, 0.7691], ["O", 0.6622, 0.4545, 0.7586], ["B", 0.2403, 0.1894, 0.7511], ["O", 0.0338, 0.5334, 0.9662], ["Ba", 0.1511, 0.6161, 0.8679], ["O", 0.9826, 0.9768, 0.6936], ["Ba", 0.2713, 0.7912, 0.7836], ["Ba", 0.7166, 0.7489, 0.929], ["O", 0.6532, 0.8577, 0.966], ["O", 0.7204, 0.0065, 0.9021], ["Ba", 0.6631, 0.1532, 0.6366], ["Ba", 0.156, 0.0352, 0.6374], ["B", 0.6322, 0.5619, 0.7542], ["O", 0.1764, 0.5365, 0.7144], ["O", 0.6539, 0.3188, 0.965], ["B", 0.3891, 0.0058, 0.8383], ["O", 0.317, 0.1011, 0.9672], ["O", 0.7542, 0.1316, 0.7716], ["O", 0.9857, 0.0057, 0.598], ["O", 0.7202, 0.3938, 0.6679], ["O", 0.7712, 0.0972, 0.8547], ["Ba", 0.2845, 0.4764, 0.7583], ["O", 0.3897, 0.0725, 0.6633], ["Ba", 0.5485, 0.2056, 0.7855], ["Ba", 0.7186, 0.8173, 0.6185], ["O", 0.1608, 0.8373, 0.6001], ["O", 0.3214, 0.1852, 0.5984], ["O", 0.246, 0.2483, 0.7254], ["O", 0.3826, 0.1291, 0.8373], ["Ba", 0.9604, 0.2275, 0.8079], ["O", 0.5089, 0.5324, 0.5975], ["O", 0.606, 0.2636, 0.9052], ["O", 0.4133, 0.6628, 0.8749], ["Ba", 0.0668, 0.9402, 0.8549], ["O", 0.6859, 0.6838, 0.7722], ["O", 0.9965, 0.9867, 0.964], ["O", 0.0002, 0.5033, 0.5978], ["B", 0.671, 0.1318, 0.8435], ["Ba", 0.858, 0.4551, 0.9263], ["Ba", 0.9967, 0.1805, 0.9286], ["O", 0.0615, 0.4315, 0.9048], ["B", 0.6135, 0.7649, 0.7703], ["O", 0.6662, 0.3316, 0.5994], ["Ba", 0.9231, 0.6027, 0.6375], ["B", 0.495, 0.5988, 0.8797], ["O", 0.5113, 0.5332, 0.9643], ["Ba", 0.0914, 0.3602, 0.6207], ["B", 0.1924, 0.601, 0.6894]]}, "structure_after_r2scan": {"lattice_angstrom": [[9.228, 5.328, 0.0], [-9.228, 5.328, 0.0], [0.0, 0.0, 48.592]], "sites_fractional": [["Si", 0.0005, 0.5033, 0.5652], ["Si", 0.1665, 0.8335, 0.5671], ["Si", 0.9991, 0.998, 0.5652], ["Si", 0.1672, 0.3315, 0.5548], ["Si", 0.3265, 0.6593, 0.5655], ["Si", 0.336, 0.171, 0.5656], ["Si", 0.5018, 0.5034, 0.5649], ["Si", 0.6633, 0.8312, 0.5544], ["Si", 0.4993, 0.997, 0.5657], ["Si", 0.6679, 0.3332, 0.5662], ["Si", 0.8354, 0.6671, 0.5651], ["Si", 0.8286, 0.1622, 0.5657], ["C", 0.1664, 0.6679, 0.5517], ["C", 0.3338, 0.0012, 0.5528], ["C", 0.1656, 0.1635, 0.5507], ["C", 0.334, 0.4992, 0.5503], ["C", 0.4944, 0.8284, 0.551], ["C", 0.5021, 0.3361, 0.552], ["C", 0.6681, 0.6664, 0.5502], ["C", 0.8327, 0.9993, 0.5509], ["C", 0.6656, 0.165, 0.552], ["C", 0.8332, 0.4996, 0.5517], ["C", 0.0013, 0.8339, 0.5519], ["C", 0.9979, 0.3314, 0.5518], ["Si", 0.1662, 0.6675, 0.5131], ["Si", 0.3338, 0.0006, 0.5135], ["Si", 0.1669, 0.1648, 0.5115], ["Si", 0.334, 0.5003, 0.5114], ["Si", 0.4975, 0.8327, 0.5116], ["Si", 0.5007, 0.3334, 0.5131], ["Si", 0.6675, 0.6655, 0.5113], ["Si", 0.8337, 0.0003, 0.5115], ["Si", 0.6659, 0.1666, 0.5131], ["Si", 0.8337, 0.5005, 0.513], ["Si", 0.0008, 0.833, 0.5131], ["Si", 0.9985, 0.3335, 0.5119], ["C", 0.1667, 0.5, 0.4993], ["C", 0.3333, 0.8333, 0.4993], ["C", 0.1667, 1.0, 0.4993], ["C", 0.3333, 0.3333, 0.4993], ["C", 0.5, 0.6667, 0.4993], ["C", 0.5, 0.1667, 0.4993], ["C", 0.6667, 0.5, 0.4993], ["C", 0.8333, 0.8333, 0.4993], ["C", 0.6667, 1.0, 0.4993], ["C", 0.8333, 0.3333, 0.4993], ["C", 0.0, 0.6667, 0.4993], ["C", 0.0, 0.1667, 0.4993], ["Si", 0.1667, 0.5, 0.4603], ["Si", 0.3333, 0.8333, 0.4603], ["Si", 0.1667, 1.0, 0.4603], ["Si", 0.3333, 0.3333, 0.4603], ["Si", 0.5, 0.6667, 0.4603], ["Si", 0.5, 0.1667, 0.4603], ["Si", 0.6667, 0.5, 0.4603], ["Si", 0.8333, 0.8333, 0.4603], ["Si", 0.6667, 1.0, 0.4603], ["Si", 0.8333, 0.3333, 0.4603], ["Si", 0.0, 0.6667, 0.4603], ["Si", 0.0, 0.1667, 0.4603], ["C", 0.1667, 0.6667, 0.4474], ["C", 0.3333, 0.0, 0.4474], ["C", 0.1667, 0.1667, 0.4474], ["C", 0.3333, 0.5, 0.4474], ["C", 0.5, 0.8333, 0.4474], ["C", 0.5, 0.3333, 0.4474], ["C", 0.6667, 0.6667, 0.4474], ["C", 0.8333, 0.0, 0.4474], ["C", 0.6667, 0.1667, 0.4474], ["C", 0.8333, 0.5, 0.4474], ["C", 0.0, 0.8333, 0.4474], ["C", 0.0, 0.3333, 0.4474], ["Si", 0.1667, 0.6667, 0.4085], ["Si", 0.3333, 0.0, 0.4085], ["Si", 0.1667, 0.1667, 0.4085], ["Si", 0.3333, 0.5, 0.4085], ["Si", 0.5, 0.8333, 0.4085], ["Si", 0.5, 0.3333, 0.4085], ["Si", 0.6667, 0.6667, 0.4085], ["Si", 0.8333, 0.0, 0.4085], ["Si", 0.6667, 0.1667, 0.4085], ["Si", 0.8333, 0.5, 0.4085], ["Si", 0.0, 0.8333, 0.4085], ["Si", 0.0, 0.3333, 0.4085], ["C", 1.0, 0.5, 0.3957], ["C", 0.1667, 0.8333, 0.3957], ["C", 0.0, 0.0, 0.3957], ["C", 0.1667, 0.3333, 0.3957], ["C", 0.3333, 0.6667, 0.3957], ["C", 0.3333, 0.1667, 0.3957], ["C", 0.5, 0.5, 0.3957], ["C", 0.6667, 0.8333, 0.3957], ["C", 0.5, 1.0, 0.3957], ["C", 0.6667, 0.3333, 0.3957], ["C", 0.8333, 0.6667, 0.3957], ["C", 0.8333, 0.1667, 0.3957], ["Si", 1.0, 0.5, 0.3567], ["Si", 0.1667, 0.8333, 0.3567], ["Si", 0.0, 0.0, 0.3567], ["Si", 0.1667, 0.3333, 0.3567], ["Si", 0.3333, 0.6667, 0.3567], ["Si", 0.3333, 0.1667, 0.3567], ["Si", 0.5, 0.5, 0.3567], ["Si", 0.6667, 0.8333, 0.3567], ["Si", 0.5, 1.0, 0.3567], ["Si", 0.6667, 0.3333, 0.3567], ["Si", 0.8333, 0.6667, 0.3567], ["Si", 0.8333, 0.1667, 0.3567], ["C", 0.1667, 0.6667, 0.3437], ["C", 0.3333, 0.0, 0.3437], ["C", 0.1667, 0.1667, 0.3437], ["C", 0.3333, 0.5, 0.3437], ["C", 0.5, 0.8333, 0.3437], ["C", 0.5, 0.3333, 0.3437], ["C", 0.6667, 0.6667, 0.3437], ["C", 0.8333, 0.0, 0.3437], ["C", 0.6667, 0.1667, 0.3437], ["C", 0.8333, 0.5, 0.3437], ["C", 0.0, 0.8333, 0.3437], ["C", 0.0, 0.3333, 0.3437], ["H", 0.1667, 0.6667, 0.3217], ["H", 0.3333, 0.0, 0.3217], ["H", 0.1667, 0.1667, 0.3217], ["H", 0.3333, 0.5, 0.3217], ["H", 0.5, 0.8333, 0.3217], ["H", 0.5, 0.3333, 0.3217], ["H", 0.6667, 0.6667, 0.3217], ["H", 0.8333, 0.0, 0.3217], ["H", 0.6667, 0.1667, 0.3217], ["H", 0.8333, 0.5, 0.3217], ["H", 0.0, 0.8333, 0.3217], ["H", 0.0, 0.3333, 0.3217], ["Si", 0.0033, 0.5021, 0.9986], ["Si", 0.1659, 0.8318, 0.0099], ["Si", 0.9995, 0.0008, 0.9971], ["Si", 0.1713, 0.3348, 0.998], ["Si", 0.3352, 0.6863, 0.9991], ["Si", 0.3274, 0.1563, 0.9992], ["Si", 0.5016, 0.5098, 0.9972], ["Si", 0.6692, 0.8397, 0.9985], ["Si", 0.5022, 0.9994, 0.009], ["Si", 0.6634, 0.3329, 0.9981], ["Si", 0.8327, 0.6629, 0.9978], ["Si", 0.8378, 0.17, 0.9977], ["C", 0.1652, 0.6661, 0.0148], ["C", 0.3348, 0.9987, 0.0155], ["C", 0.1663, 0.165, 0.012], ["C", 0.3344, 0.51, 0.0107], ["C", 0.5042, 0.8352, 0.0147], ["C", 0.4954, 0.3334, 0.0107], ["C", 0.6702, 0.6711, 0.0116], ["C", 0.8361, 0.0034, 0.0119], ["C", 0.6684, 0.1687, 0.0125], ["C", 0.8326, 0.4979, 0.0118], ["C", 0.999, 0.8337, 0.0123], ["C", 0.0031, 0.3351, 0.0117], ["Si", 0.1657, 0.6646, 0.0531], ["Si", 0.3338, 0.0007, 0.0542], ["Si", 0.1662, 0.1672, 0.0509], ["Si", 0.3335, 0.502, 0.0503], ["Si", 0.5012, 0.8324, 0.053], ["Si", 0.4986, 0.3345, 0.0504], ["Si", 0.6674, 0.667, 0.0506], ["Si", 0.8348, 0.0013, 0.0507], ["Si", 0.6682, 0.1675, 0.0522], ["Si", 0.8323, 0.4992, 0.0508], ["Si", 0.9981, 0.8329, 0.0521], ["Si", 0.0005, 0.333, 0.0507], ["C", 0.1667, 0.5, 0.0647], ["C", 0.3333, 0.8333, 0.0647], ["C", 0.1667, 1.0, 0.0647], ["C", 0.3333, 0.3333, 0.0647], ["C", 0.5, 0.6667, 0.0647], ["C", 0.5, 0.1667, 0.0647], ["C", 0.6667, 0.5, 0.0647], ["C", 0.8333, 0.8333, 0.0647], ["C", 0.6667, 1.0, 0.0647], ["C", 0.8333, 0.3333, 0.0647], ["C", 0.0, 0.6667, 0.0647], ["C", 0.0, 0.1667, 0.0647], ["Si", 0.1667, 0.5, 0.1036], ["Si", 0.3333, 0.8333, 0.1036], ["Si", 0.1667, 1.0, 0.1036], ["Si", 0.3333, 0.3333, 0.1036], ["Si", 0.5, 0.6667, 0.1036], ["Si", 0.5, 0.1667, 0.1036], ["Si", 0.6667, 0.5, 0.1036], ["Si", 0.8333, 0.8333, 0.1036], ["Si", 0.6667, 1.0, 0.1036], ["Si", 0.8333, 0.3333, 0.1036], ["Si", 0.0, 0.6667, 0.1036], ["Si", 0.0, 0.1667, 0.1036], ["C", 0.1667, 0.6667, 0.1166], ["C", 0.3333, 0.0, 0.1166], ["C", 0.1667, 0.1667, 0.1166], ["C", 0.3333, 0.5, 0.1166], ["C", 0.5, 0.8333, 0.1166], ["C", 0.5, 0.3333, 0.1166], ["C", 0.6667, 0.6667, 0.1166], ["C", 0.8333, 0.0, 0.1166], ["C", 0.6667, 0.1667, 0.1166], ["C", 0.8333, 0.5, 0.1166], ["C", 0.0, 0.8333, 0.1166], ["C", 0.0, 0.3333, 0.1166], ["Si", 0.1667, 0.6667, 0.1555], ["Si", 0.3333, 0.0, 0.1555], ["Si", 0.1667, 0.1667, 0.1555], ["Si", 0.3333, 0.5, 0.1555], ["Si", 0.5, 0.8333, 0.1555], ["Si", 0.5, 0.3333, 0.1555], ["Si", 0.6667, 0.6667, 0.1555], ["Si", 0.8333, 0.0, 0.1555], ["Si", 0.6667, 0.1667, 0.1555], ["Si", 0.8333, 0.5, 0.1555], ["Si", 0.0, 0.8333, 0.1555], ["Si", 0.0, 0.3333, 0.1555], ["C", 1.0, 0.5, 0.1683], ["C", 0.1667, 0.8333, 0.1683], ["C", 0.0, 0.0, 0.1683], ["C", 0.1667, 0.3333, 0.1683], ["C", 0.3333, 0.6667, 0.1683], ["C", 0.3333, 0.1667, 0.1683], ["C", 0.5, 0.5, 0.1683], ["C", 0.6667, 0.8333, 0.1683], ["C", 0.5, 1.0, 0.1683], ["C", 0.6667, 0.3333, 0.1683], ["C", 0.8333, 0.6667, 0.1683], ["C", 0.8333, 0.1667, 0.1683], ["Si", 1.0, 0.5, 0.2073], ["Si", 0.1667, 0.8333, 0.2073], ["Si", 0.0, 0.0, 0.2073], ["Si", 0.1667, 0.3333, 0.2073], ["Si", 0.3333, 0.6667, 0.2073], ["Si", 0.3333, 0.1667, 0.2073], ["Si", 0.5, 0.5, 0.2073], ["Si", 0.6667, 0.8333, 0.2073], ["Si", 0.5, 1.0, 0.2073], ["Si", 0.6667, 0.3333, 0.2073], ["Si", 0.8333, 0.6667, 0.2073], ["Si", 0.8333, 0.1667, 0.2073], ["C", 0.1667, 0.6667, 0.2202], ["C", 0.3333, 0.0, 0.2202], ["C", 0.1667, 0.1667, 0.2202], ["C", 0.3333, 0.5, 0.2202], ["C", 0.5, 0.8333, 0.2202], ["C", 0.5, 0.3333, 0.2202], ["C", 0.6667, 0.6667, 0.2202], ["C", 0.8333, 0.0, 0.2202], ["C", 0.6667, 0.1667, 0.2202], ["C", 0.8333, 0.5, 0.2202], ["C", 0.0, 0.8333, 0.2202], ["C", 0.0, 0.3333, 0.2202], ["H", 0.1667, 0.6667, 0.2423], ["H", 0.3333, 0.0, 0.2423], ["H", 0.1667, 0.1667, 0.2423], ["H", 0.3333, 0.5, 0.2423], ["H", 0.5, 0.8333, 0.2423], ["H", 0.5, 0.3333, 0.2423], ["H", 0.6667, 0.6667, 0.2423], ["H", 0.8333, 0.0, 0.2423], ["H", 0.6667, 0.1667, 0.2423], ["H", 0.8333, 0.5, 0.2423], ["H", 0.0, 0.8333, 0.2423], ["H", 0.0, 0.3333, 0.2423], ["O", 0.7921, 0.2754, 0.7058], ["O", 0.6561, 0.8179, 0.7607], ["Ba", 0.9934, 0.1878, 0.7004], ["O", 0.8309, 0.1756, 0.9646], ["Ba", 0.4964, 0.2742, 0.7045], ["O", 0.2264, 0.2998, 0.6621], ["Ba", 0.4427, 0.303, 0.937], ["O", 0.5326, 0.5148, 0.7348], ["O", 0.6763, 0.2221, 0.8312], ["O", 0.11, 0.1444, 0.7687], ["O", 0.8798, 0.8951, 0.8189], ["O", 0.9093, 0.8161, 0.6572], ["Ba", 0.5076, 0.3729, 0.6318], ["O", 0.1337, 0.654, 0.6805], ["O", 0.8465, 0.6653, 0.9645], ["Ba", 0.6125, 0.7805, 0.8367], ["O", 0.2698, 0.5428, 0.669], ["B", 0.8118, 0.3288, 0.6797], ["O", 0.8237, 0.6713, 0.5979], ["B", 0.8112, 0.0459, 0.8776], ["O", 0.495, 0.972, 0.8394], ["Ba", 0.3221, 0.792, 0.6351], ["Ba", 0.5492, 0.3311, 0.8634], ["O", 0.3194, 0.6377, 0.598], ["O", 0.0458, 0.7411, 0.8983], ["O", 0.9106, 0.3208, 0.6616], ["O", 0.4599, 0.4913, 0.6767], ["O", 0.2607, 0.0394, 0.7583], ["O", 0.4578, 0.6483, 0.7886], ["B", 0.6123, 0.9291, 0.7637], ["O", 0.5016, 0.9724, 0.5983], ["O", 0.4849, 0.8986, 0.7522], ["O", 0.1837, 0.3282, 0.965], ["Ba", 0.5912, 0.0478, 0.9383], ["Ba", 0.2801, 0.5497, 0.9346], ["B", 0.3189, 0.439, 0.6703], ["O", 0.2402, 0.8279, 0.8333], ["O", 0.746, 0.8964, 0.6719], ["O", 0.0761, 0.4409, 0.7855], ["Ba", 0.9043, 0.4445, 0.7488], ["Ba", 0.1555, 0.8706, 0.7108], ["O", 0.9496, 0.0803, 0.8729], ["Ba", 0.1163, 0.8196, 0.9462], ["Ba", 0.5482, 0.7276, 0.7066], ["O", 0.3378, 0.7528, 0.9686], ["B", 0.8612, 0.8714, 0.6778], ["O", 0.4076, 0.442, 0.8985], ["O", 0.8349, 0.153, 0.5986], ["O", 0.0433, 0.7078, 0.7525], ["O", 0.6117, 0.612, 0.8731], ["Ba", 0.9321, 0.8557, 0.7713], ["O", 0.6258, 0.3818, 0.7587], ["B", 0.2015, 0.1236, 0.751], ["O", 0.0344, 0.5318, 0.9663], ["Ba", 0.1401, 0.5935, 0.8689], ["O", 0.9286, 0.9112, 0.703], ["Ba", 0.2378, 0.7247, 0.7839], ["Ba", 0.7149, 0.7387, 0.9301], ["O", 0.6514, 0.8532, 0.966], ["O", 0.7393, 0.993, 0.9017], ["Ba", 0.6527, 0.1425, 0.6354], ["Ba", 0.1688, 0.0258, 0.6367], ["B", 0.6039, 0.496, 0.7562], ["O", 0.1556, 0.4895, 0.7133], ["O", 0.6544, 0.3134, 0.9654], ["B", 0.3546, 0.9623, 0.8385], ["O", 0.3121, 0.095, 0.968], ["O", 0.7044, 0.0498, 0.7779], ["O", 0.9936, 0.0091, 0.598], ["O", 0.7214, 0.3763, 0.6686], ["O", 0.736, 0.0609, 0.854], ["Ba", 0.2591, 0.4189, 0.7572], ["O", 0.3879, 0.049, 0.664], ["Ba", 0.509, 0.1363, 0.7847], ["Ba", 0.7395, 0.8305, 0.6186], ["O", 0.164, 0.8321, 0.6005], ["O", 0.3251, 0.1864, 0.5983], ["O", 0.2292, 0.1881, 0.7253], ["O", 0.3446, 0.0831, 0.8411], ["Ba", 0.9369, 0.1695, 0.8103], ["O", 0.5111, 0.5341, 0.5972], ["O", 0.6007, 0.2471, 0.9049], ["O", 0.4049, 0.6462, 0.8781], ["Ba", 0.0512, 0.9145, 0.8568], ["O", 0.6517, 0.6047, 0.777], ["O", 0.9944, 0.9813, 0.9642], ["O", 0.0025, 0.4949, 0.5981], ["B", 0.6356, 0.0941, 0.8427], ["Ba", 0.8526, 0.4492, 0.9272], ["Ba", 0.0032, 0.1728, 0.9275], ["O", 0.0507, 0.4198, 0.9063], ["B", 0.5807, 0.6871, 0.7752], ["O", 0.669, 0.3301, 0.5994], ["Ba", 0.9188, 0.5856, 0.6374], ["B", 0.4724, 0.5664, 0.883], ["O", 0.5096, 0.5285, 0.964], ["Ba", 0.0856, 0.3405, 0.6204], ["B", 0.1764, 0.5593, 0.6887]]}, "definitions": "The barrier for holes is the channel's valence edge less the insulator's, and that for electrons is the insulator's conduction edge less the channel's. By our own rule, the glass's valence edge passes over one filled level for every 20 anions, which in oxides usually puts it 0.2 to 0.7 eV under the highest, and with nitrogen can put it further. Its conduction edge passes over up to as many empty levels that are spread over fewer than ten atoms.", "run_times": ["r²SCAN and HSE06 on the channel's crystal (8 atoms): 8 s on 16 vCPUs (Intel Xeon).", "melt, quench and vibrations of the glass with PET-MAD, 6 runs (101 atoms): 914 to 1,956 s each on 4 vCPUs (AMD EPYC, Intel Xeon).", "r²SCAN relaxation of the glass in the DFT code, 6 runs (101 atoms): 551 to 1,514 s each on 16 vCPUs (Intel Xeon).", "levels of the glass in the DFT code, once with HSE06 and twice with dielectric-dependent PBE0, 6 runs (101 atoms): 337 to 526 s each on 16 vCPUs (Intel Xeon).", "melt and quench of the insulator on the channel with PET-MAD, 10 runs (266 atoms): 547 to 7,737 s each on 16 vCPUs (AMD EPYC, Intel Xeon).", "r²SCAN relaxation of the stack in the DFT code, 10 runs (362 atoms): 236 to 728 s each on 16 vCPUs (Intel Xeon)."]}